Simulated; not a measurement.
{"formula": "RbHgICl2", "space_group": "Pmmn", "property": "spin–orbit splittings at the band edges", "method": {"name": "r²SCAN with spin–orbit coupling", "program": "dft", "known_error": "In our tests on 11 semiconductors with no atom heavier than tellurium, r²SCAN's split-off energies were typically 5% under the measured ones (in Carrier and Wei, arXiv:cond-mat/0403409), while its gaps are usually too narrow, and its spin splittings have had only one test against measurement (Sakano et al., arXiv:1205.3005)."}, "notes": ["The bands, and so the gap, were made self-consistent with spin–orbit coupling, with no atom moved.", "The crystal has an inversion, which with time reversal keeps every level twofold, so no band's spins are split.", "The remaining notes are on the crystal's structure and ground state.", "The gap of a halide in r²SCAN+rVV10 is typically 25 to 35% too narrow, by our tests.", "With spin–orbit coupling a gap in r²SCAN+rVV10 is usually too narrow, so it needn't be nearer the real one than the gap without."], "caution": "The crystal's structure or ground state is in some doubt; see the notes after the results.", "values": {"r²SCAN_gap_without_the_coupling_eV": 2.65, "r²SCAN_gap_with_the_coupling_eV": 2.48, "valence_top_at": "Γ", "conduction_bottom_at": "Γ", "valence_spin_splitting_meV": 0, "valence_spin_splitting_coefficient_α_eV_Å": 0, "conduction_spin_splitting_meV": 0, "conduction_spin_splitting_coefficient_α_eV_Å": 0}, "structure": {"origin_choice": 2, "cell": {"a": 5.591, "b": 7.222, "c": 7.892}, "sites": [["Rb", "2a", 0.25, 0.25, 0.245], ["Hg", "2b", 0.25, 0.75, 0.4099], ["I", "2b", 0.25, 0.75, 0.0744], ["Cl", "4e", 0.25, 0.5023, 0.6351]], "relaxed_in": "r²SCAN+rVV10", "starting_structure": "a calculated one from the Alexandria database"}, "ground_state": {"method": "r²SCAN+rVV10", "program": "dft", "energy_above_hull_meV_per_atom": 45, "magnetic_order": "none"}, "notes_on_the_results": {"notes": ["Without the coupling, neither edge is a threefold level that lies clear of the other bands, so no split-off energy is given.", "The remaining notes are on the crystal's structure and ground state.", "The crystal's relaxation moved far from the starting structure.", "The crystal's relaxation began in space group P2_1/m with 10 atoms in the primitive cell, and ended within 0.03 Å of the higher symmetry of space group Pmmn."]}, "run_times": {"this_property": ["r²SCAN single point, 2 runs (10 atoms): 7 s (36 k-points) and 29 s (120 k-points) on 4 vCPUs (Intel Xeon).", "r²SCAN single point with band energies (10 atoms, 36 k-points, bands at 74 k-points): 14 s on 16 vCPUs (Intel Xeon).", "r²SCAN single point with band energies (10 atoms, 36 k-points, bands at 5 k-points): 8 s on 4 vCPUs (Intel Xeon).", "r²SCAN+SOC single point with band energies (10 atoms, 36 k-points, with a search for the band edges over many further k-points): 21 s on 16 vCPUs (Intel Xeon).", "Together these used 12 vCPU-minutes."]}}